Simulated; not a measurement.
{"molecule": "LiCp", "what": "How (cyclopentadienyl)lithium ionises, takes up an electron and breaks into ions, in the gas", "formula": "C5H5Li", "ligands": {"Cp": "cyclopentadienyl"}, "about": "Each species is calculated as one molecule in vacuum, in its lowest form found. Molecules are chosen to fill series, and some have never been made.", "series": ["The ions of MCp, in the gas", "The ions of LiX, in the gas", "Ions by the loss of Cp from MCp, in the gas", "Ions by the loss of X from LiX, in the gas"], "method": {"program": "PySCF 2.15.1, with density fitting. Our own code converges most of its orbitals, by direct minimisation, moves the atoms, and does some of its sums in a faster order.", "structures": "Relaxed in ωB97X-D3(BJ) and def2-TZVP (def2-SVP on C and H past 12 atoms), with core potentials beyond Kr, and with diffuse s and p functions for an anion. Differences of its forces gave the harmonic vibrations. Hirshfeld's charges and spins rest on spherical, spin-restricted Hartree–Fock atoms in their ground configurations, with fractional fillings.", "search": "A neutral's shapes, conformers and spins were searched with the learned potential OrbMol-v2, and then with DFT. Each ion was relaxed in its likely spins, first in def2-SVP, from the neutral's structure, from forms that the potential proposed and, with up to 8 atoms, from stretched and bent ones. It's the lowest form that any start reached, even if its bonds changed. Other isomers weren't searched for, and may lie lower.", "energies": "Differences of single points on those structures, with all electrons and scalar relativity (X2C), in x2c-TZVPPall with diffuse s, p and d functions (on H, x2c-TZVPall with a diffuse s). Each electronic state is the lowest found in ωB97X-D3(BJ), and the other methods start from it. Open shells are unrestricted, and so is a singlet where that was found to lower it. The main method is ωB97M-V, whose VV10 term is added after convergence, and B2GP-PLYP is a double hybrid. Each species has the spin that is lowest in ωB97M-V, unless all three other functionals put another lower. PBE0, and r²SCAN more so, tend to spread a hole or an extra electron too widely, which makes such ions too stable. An anion counts only if it holds its electron, in ωB97M-V and at its own structure, since the energy of one that doesn't depends on the basis.", "CCSD(T)": "On BHandHLYP's determinant of the same state, in x2c-QZVPPall with diffuse s to f functions (on H, x2c-TZVPPall with diffuse s and p). The empty orbitals are cut to the natural ones with fillings over about 10⁻⁴, and MP2 adds the rest. The valence is correlated, with the outer core of groups 1 to 12 and the filled d shell of groups 13 and 14. It isn't extrapolated to a complete basis.", "shared_terms": "Every method's value includes the same spin–orbit shift, from two-component X2C with Boettger's screening, in a split-valence basis, with 30% exact and 70% non-collinear Slater exchange, whose spin part is scaled where a transition metal's spin would otherwise change. In tests that scaling itself lowered a state by up to 0.14 eV (2% of an ionisation energy), and which states had it isn't recorded. The shift can also miss much of a degenerate level's lowering, which matters most in small radicals of heavy metals. Adiabatic values and thresholds are for 0 K, with the same unscaled zero-point energies. Vertical ones have none. An affinity is positive where the anion lies below the neutral.", "neutrals_whose_search_was_refined_in_PBE0-D3(BJ)_in_dft": ["LiCp", "Cp"]}, "checks_against_measurements": ["On 58 measured vertical ionisation energies of main-group molecules (all closed-shell, and mostly halides, hydrides and organics), ωB97M-V is off by a mean of 0.14 eV (1.3%), which passes the limit of 3% that was set beforehand, as do its trends. It had no case like this one, so this counts as unchecked.", "On 34 measured adiabatic ionisation energies of main-group molecules (mostly small hydrides, halides and alkyls, and none of Ga, In, Sn or Zn), ωB97M-V is off by a mean of 0.16 eV (1.6%), which passes the limit of 3% that was set beforehand, as do its trends. It had no case like this one, so this counts as unchecked.", "On 16 measured thresholds of dissociative ionisation (of halomethanes, three hydrides and three carbonyls), ωB97M-V is off by a mean of 0.25 eV (2.1%), which passes the limit of 3% that was set beforehand, as do its trends. It had no case like this one, so this counts as unchecked.", "Vertical affinities and the other thresholds have no check of their own."], "check_of_the_search": "120 of these molecules, of up to 25 atoms, were drawn at random and calculated again from other starts, with twice the search. Of 63 main-group ones, 59 kept their ionisation energies and adiabatic affinity within 0.05 eV (about 0.5% of an ionisation energy), and in 1 a value changed by over 0.2 eV or only one search found the ion. Of 57 with a transition metal, 54 kept their ionisation energies and adiabatic affinity within 0.05 eV (about 0.5% of an ionisation energy), and in none a value changed by over 0.2 eV or only one search found the ion.", "check_in_a_second_code": "Psi4 1.11 repeated ωB97M-V's single points for 56 small molecules drawn at random, from its own first guess and with no search for the electronic state. Of 99 adiabatic ionisation energies and affinities, 88 agree within 0.02 eV (about 0.2% of an ionisation energy, or 1% of an affinity), and 9 differ by over 0.1 eV. In 8 of those Psi4's total energies are the higher, as they would be if it stopped in a higher state. The median difference is 0.3 meV. ", "ionisation": {"vertical_ionisation_energy": {"eV": {"ωB97M-V": 8.06, "PBE0-D3(BJ)": 8.01, "r²SCAN-D4": 7.94, "B2GP-PLYP-D3(BJ)": 8.06, "CCSD(T)": 8.07}, "agreement": "They agree on its sign, and span 0.13 eV (2% of ωB97M-V's).", "of_which_eV": {"spin–orbit": 0.0}}, "adiabatic_ionisation_energy": {"eV": {"ωB97M-V": 7.59, "PBE0-D3(BJ)": 7.58, "r²SCAN-D4": 7.49, "B2GP-PLYP-D3(BJ)": 7.63, "CCSD(T)": 7.61}, "agreement": "They agree on its sign, and span 0.14 eV (2% of ωB97M-V's).", "of_which_eV": {"zero-point": -0.1, "spin–orbit": 0.0}}, "the_ion's_relaxation_from_the_neutral's_structure_in_ωB97M-V_eV": -0.36, "the_orbital_that_is_emptied_in_ωB97M-V": {"percent_on": {"C 2p": 98}, "rms_radius_Å": 1.7, "without_that_electron_it_is_a": "doublet"}}, "attachment": {"notes": ["At the neutral's structure, LiCp⁻ isn't bound in these calculations, so no vertical affinity is given.", "The lowest form found of LiCp⁻ doesn't hold its electron in ωB97M-V.", "With its dipole of 3.9 D in ωB97M-V, the neutral may hold an electron very weakly at its own structure, farther out than these bases reach."]}, "breaking": {"a_threshold_is": "The least energy that an electron has to bring, for two parts at rest in their lowest forms. An ion can appear later than that, since no barrier or rate of breaking is calculated, and attachment happens only at the molecule's resonances, which aren't calculated either. A negative threshold means that the step gives out energy. To break a bond into neutrals or an ion pair, an electron usually has to excite the molecule first, which can take several eV more than the energy given. Only the breaks that are listed were calculated, and another, such as one within a ligand or the loss of H2 or HX, may need less.", "breaks": [{"parts": [{"species": "Li", "name": "lithium atom", "spins": {"Li": "doublet", "Li⁺": "singlet", "Li⁻": "singlet"}, "in_ωB97M-V_eV": {"adiabatic ionisation energy": 5.35, "adiabatic electron affinity": 0.47}}, {"species": "Cp", "name": "cyclopentadienyl radical", "spins": {"Cp": "doublet", "Cp⁺": "triplet", "Cp⁻": "singlet"}, "in_ωB97M-V_eV": {"adiabatic ionisation energy": 8.32, "adiabatic electron affinity": 1.78}}], "thresholds": [{"bond dissociation energy at 0 K": "LiCp → Li + Cp", "eV": {"ωB97M-V": 3.7, "PBE0-D3(BJ)": 3.52, "r²SCAN-D4": 3.47, "B2GP-PLYP-D3(BJ)": 3.66, "CCSD(T)": 3.69}, "agreement": "They agree on its sign, and span 0.23 eV (6% of ωB97M-V's).", "of_which_eV": {"zero-point": -0.18, "spin–orbit": 0.0}}, {"dissociative ionisation": "e⁻ + LiCp → Li⁺ + Cp + 2 e⁻", "eV": {"ωB97M-V": 9.05, "PBE0-D3(BJ)": 9.09, "r²SCAN-D4": 8.86, "B2GP-PLYP-D3(BJ)": 9.12, "CCSD(T)": 9.07}, "agreement": "They agree on its sign, and span 0.26 eV (3% of ωB97M-V's).", "of_which_eV": {"zero-point": -0.18, "spin–orbit": 0.0}, "dissociation_energy_of_LiCp⁺_into_these_in_ωB97M-V_eV": 1.46}, {"dissociative ionisation": "e⁻ + LiCp → Li + Cp⁺ + 2 e⁻", "eV": {"ωB97M-V": 12.02, "PBE0-D3(BJ)": 11.76, "r²SCAN-D4": 11.66, "B2GP-PLYP-D3(BJ)": 11.84, "CCSD(T)": 12.09}, "agreement": "They agree on its sign, and span 0.43 eV (4% of ωB97M-V's).", "of_which_eV": {"zero-point": -0.1, "spin–orbit": 0.0}, "dissociation_energy_of_LiCp⁺_into_these_in_ωB97M-V_eV": 4.42}, {"dissociative attachment": "e⁻ + LiCp → Li⁻ + Cp", "eV": {"ωB97M-V": 3.23, "PBE0-D3(BJ)": 3.03, "r²SCAN-D4": 3.02, "B2GP-PLYP-D3(BJ)": 3.22, "CCSD(T)": 3.08}, "agreement": "They agree on its sign, and span 0.21 eV (7% of ωB97M-V's).", "of_which_eV": {"zero-point": -0.18, "spin–orbit": 0.0}}, {"dissociative attachment": "e⁻ + LiCp → Li + Cp⁻", "eV": {"ωB97M-V": 1.92, "PBE0-D3(BJ)": 1.79, "r²SCAN-D4": 1.78, "B2GP-PLYP-D3(BJ)": 1.82, "CCSD(T)": 1.88}, "agreement": "They agree on its sign, and span 0.14 eV (7% of ωB97M-V's).", "of_which_eV": {"zero-point": -0.18, "spin–orbit": 0.0}}, {"ion pair": "e⁻ + LiCp → Li⁺ + Cp⁻ + e⁻", "eV": {"ωB97M-V": 7.27, "PBE0-D3(BJ)": 7.36, "r²SCAN-D4": 7.17, "B2GP-PLYP-D3(BJ)": 7.28, "CCSD(T)": 7.26}, "agreement": "They agree on its sign, and span 0.19 eV (3% of ωB97M-V's).", "of_which_eV": {"zero-point": -0.18, "spin–orbit": 0.0}}]}], "notes": ["In ωB97M-V the lowest dissociative ionisation here is e⁻ + LiCp → Li⁺ + Cp + 2 e⁻, at 9.05 eV. It's the lowest in the other methods too.", "In ωB97M-V the lowest dissociative attachment here is e⁻ + LiCp → Li + Cp⁻, at 1.92 eV. It's the lowest in the other methods too."]}, "structures": [{"species": "LiCp", "spin": "singlet", "in_ωB97X-D3(BJ)": {"parts": [{"part": "Li", "count": 1, "Hirshfeld_charge_e": 0.48}, {"part": "Cp", "count": 1, "distances_Å": {"Li–C": [2.086, 2.086, 2.086, 2.086, 2.087]}, "Hirshfeld_charge_e": -0.47}], "zero_point_energy_eV": 2.32, "atoms_Å": "Li 0.000 0.000 0.000; C 1.980 0.218 0.620; C 1.860 0.589 -0.740; C 1.391 -0.535 -1.460; C 1.221 -1.601 -0.545; C 1.586 -1.136 0.740; H 2.334 0.851 1.423; H 2.106 1.556 -1.159; H 1.215 -0.579 -2.527; H 0.892 -2.602 -0.790; H 1.586 -1.720 1.651"}}, {"species": "LiCp⁺", "spin": "doublet", "⟨S²⟩_in_ωB97M-V": 0.76, "starts_relaxed": {"by the learned potential": 14, "by DFT": 2}, "in_ωB97X-D3(BJ)": {"parts": [{"part": "Li", "count": 1, "Hirshfeld_charge_e": 0.62, "Hirshfeld_spin": 0.04}, {"part": "Cp", "count": 1, "distances_Å": {"Li–C": [2.272, 2.272, 2.274, 2.278, 2.293]}, "Hirshfeld_charge_e": 0.38, "Hirshfeld_spin": 0.96}], "zero_point_energy_eV": 2.22, "atoms_Å": "Li 0.000 0.000 0.000; C 2.203 0.188 0.529; C 2.060 0.558 -0.780; C 1.612 -0.610 -1.513; C 1.405 -1.685 -0.590; C 1.798 -1.236 0.652; H 2.584 0.795 1.340; H 2.308 1.515 -1.217; H 1.489 -0.667 -2.587; H 1.092 -2.686 -0.847; H 1.845 -1.816 1.565"}}], "run_times": ["ωB97X-D3(BJ) relaxations of a neutral species, with its vibrations, and its single points in four functionals and with spin–orbit coupling, and its ions at that structure, its Hartree–Fock orbitals and its dipole in small fields, in PySCF, 3 runs (1 to 11 atoms): 17 to 706 s each on 4 vCPUs (AMD EPYC).", "CCSD(T) in a quadruple-zeta basis, in PySCF, 6 runs (10 to 11 atoms): 84 to 487 s each on 8 vCPUs (AMD EPYC, Intel Xeon).", "search over the ions' shapes, conformers and spins, with the learned potential OrbMol-v2, 2 runs (10 to 11 atoms): 21 to 28 s each on 4 vCPUs (AMD EPYC).", "ωB97X-D3(BJ) relaxations of a cation, with its vibrations, and its single points in four functionals and with spin–orbit coupling, in PySCF, 3 runs (1 to 11 atoms): 6 to 790 s each on 4 vCPUs (AMD EPYC).", "ωB97X-D3(BJ) relaxations of an anion, in PySCF (11 atoms): 1,002 s on 4 vCPUs (AMD EPYC).", "CCSD(T) in a quadruple-zeta basis, in PySCF, 3 runs (1 atoms): 4 to 8 s each on 4 vCPUs (AMD EPYC).", "ωB97X-D3(BJ) relaxations of an anion, with its vibrations, and its single points in four functionals and with spin–orbit coupling, in PySCF, 2 runs (1 to 10 atoms): 10 to 441 s each on 4 vCPUs (AMD EPYC)."]}